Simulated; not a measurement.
{"formula": "Mg2[B2O4(OH)](OH)", "space_group": "P2_1/c", "property": "Bader charges", "method": {"name": "r²SCAN, with Bader's analysis of the density", "program": "our DFT code", "known_error": "In our tests on over 100 crystals, our DFT code's and VASP's mean charges of an element differed by 0.01 e in the median, and by about 0.3 e at most, in perchlorates, where our DFT code's match a calculation with all the electrons."}, "notes": ["Sites are numbered by element in the order of the structure's list, and are given only where an element's atoms differ by 0.05 e or more.", "A Bader charge is not an oxidation state: in a salt it's usually smaller, and in an alloy it also counts how the atoms share the space.", "Our own script averages the atoms' charges, and gives any maximum of the density on a bond between two like atoms of a non-metal or metalloid to those atoms.", "The remaining notes are on the crystal's structure and ground state.", "The gap in r²SCAN is typically 20 to 30% too narrow, by our tests."], "structure": {"cell": {"a": 3.12, "b": 10.386, "c": 12.582, "beta": 95.99}, "sites": [["Mg", "4e", 0.2089, 0.0788, 0.4125], ["Mg", "4e", 0.2632, 0.6371, 0.4953], ["H", "4e", 0.186, 0.118, 0.1951], ["H", "4e", 0.358, 0.7421, 0.1616], ["B", "4e", 0.1241, 0.0485, 0.8066], ["B", "4e", 0.2613, 0.1685, 0.6379], ["O", "4e", 0.1044, 0.0502, 0.2475], ["O", "4e", 0.218, 0.0439, 0.9142], ["O", "4e", 0.2247, 0.1551, 0.748], ["O", "4e", 0.2761, 0.2082, 0.1007], ["O", "4e", 0.2804, 0.0621, 0.5763], ["O", "4e", 0.2936, 0.7054, 0.0912]], "relaxed_in": "r²SCAN", "starting_structure": "a measured one from the Crystallography Open Database"}, "values": {"mean_charges_e": {"Mg": 1.77, "H": 0.62, "B": 2.42, "O": -1.6}, "charges_of_unlike_sites_e": {"H1": 0.65, "H2": 0.59, "O1": -1.52, "O2": -1.68, "O3": -1.65, "O4": -1.63, "O5": -1.68, "O6": -1.47}, "mean_basin_volumes_Å3": {"Mg": 4.7, "H": 1.6, "B": 1.5, "O": 14.3}}, "ground_state": {"method": "r²SCAN", "program": "our DFT code", "energy_above_hull_meV_per_atom": 0, "magnetic_order": "none"}, "run_times": {"this_property": ["Our DFT code, r²SCAN single point with Bader charges (48 atoms, 108 k-points): 17 s on 16 vCPUs (AMD EPYC)."]}}